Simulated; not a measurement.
{"step": "Si3H8* → SiH3SiH2SiH2* + H*", "covered_by": "CH2CHCH2*, 2 in the cell, or 1.7 a nm²", "face": "NiSi(111)", "about": "Part of a network of reactions for the thermal atomic layer deposition of NiSi on itself. The slab was cut from the crystal at rev-vdW-DF2's lattice (a = 5.156, b = 3.364, c = 5.600 Å), and is 8.2 Å thick, with its lowest 57% of atoms held and Ni and Si outermost. In rev-vdW-DF2 it had the lowest surface energy, by only 1 to 3%, of 39 endings of 9 low-index faces that aren't polar, each in its smallest cell, at chemical potentials midway between those of the film's equilibria with its two neighbouring solids. In rev-vdW-DF2's tests of this slab with Cl, CO and an adatom, a finer k-mesh than the energies' moved an energy of adsorption by up to 0.01 eV (0.8%), a wider cell (where the site was the same) by 0.009 eV (0.7%), and more held layers by 0.03 eV (2.3%), where the percentages are of those energies' mean size.", "method": "Plane-wave PAW DFT in our DFT code. rev-vdW-DF2 made the structures and vibrations, from starts that learned potentials proposed, and r²SCAN+rVV10, optB88-vdW and RPBE are single points on those structures. optB88-vdW is close kin to rev-vdW-DF2, so their agreement shows little. RPBE has no dispersion, so it binds large fragments too weakly, to the slab and to each other. A star marks what is adsorbed. Energies are electronic, with no zero-point energy unless they say so. PET-MAD ran with D3 dispersion. The slab is Ni42Si48, with its lowest 51 atoms held, in a cell of 1.16 nm² by 27.5 Å, with a dipole correction. Its k-mesh is 2×2 shifted for structures and 3×3 shifted for energies, which are extrapolated from a Gaussian smearing of 0.2 eV. Each energy had a search for lower electronic states. rev-vdW-DF2's also tested for a magnet, and the other methods have spin only where it found one. In a bond or a structure the slab's atoms are marked (s) and the layer's (l), and z is from the slab's highest atom under the layer alone. Atoms count as bonded within 1.22 times the sum of their covalent radii plus 0.1 Å, and hollows of different stacking aren't told apart. Wavenumbers are with the slab held still, so by the reduced mass the stretch of a bond to one of its atoms is too low, by up to about half where that atom is much the lighter. The layer is held still too, so the stretch of a heavy atom's bond to one of its light atoms can be several times too low. The layer's copies are spectators, and whatever the equation names is added to them. Every structure has that same count, which stay whole on the slab but are arranged anew, and its energy is taken against the layer alone, as its own search arranged it, which needn't be the lowest way. What is added can squeeze the spectators into the rest of a small cell, which can cost more than on a wide face at this coverage. Only a metal atom that is added, bare or in a complex, may bond to spectators, and not if one of its ligands is their like. Any other bond to one counts as another species, and so as another step. Whether such a layer would form, or last at a process's temperature, isn't tested here. Each reactant and product is at its lowest found, in a cell of its own with the whole layer. But Si3H8* was sought by landing the free molecule, so a lower form may lie behind a barrier. A path may pass through such a form, and the values still count from the given one.", "the_layer_alone_in_rev-vdW-DF2": {"copies_by_their_bonds": {"C to 1 Si (×3)": 2}}, "search": "The learned potential PET-MAD began 18 scans and 40 guesses with the bonds half made, tried tops in 64 further arrangements of the spectators, and refined the lowest. DFT tried 3 of its lowest paths, and a lower one may exist. Moves between sites, of the spectators too, are taken to be faster than the step.", "known_errors": ["Against 15 barriers of small molecules on Ru, Rh, Ir and NiAl, derived from measurements (three are those of functionals that match molecular beams, one of them RPBE), the mean absolute error was 0.41 eV (46% of the mean size) in rev-vdW-DF2, 0.50 (55%) in r²SCAN+rVV10, 0.35 (39%) in optB88-vdW and 0.16 (18%) in RPBE. On average rev-vdW-DF2 put the 7 from the gas 0.56 eV (77%) too low, the 5 splittings on the surface 0.29 eV (31%) too low and the 3 recombinations 0.28 eV (22%) too high. In rev-vdW-DF2, 29 differences between them of over 0.2 eV (0.87 on average) were 58% off, and 86% had the right sign. So rev-vdW-DF2 missed our pass mark (0.2 eV and 25%, with differences under 50% off and 85% right in sign). RPBE met it. Trends between faces are barely tested. No measured case had a halogen, a precursor or a large ligand, or was on Mo or a silicide.", "That check is of clean faces. Among spectators only two values were checked, water's binding among O on Ru and CO's barrier to burning among O on Rh (with 0.44 of a layer, against the measured 0.5), and the mean absolute error was 0.18 eV (20% of the mean size) in rev-vdW-DF2, 0.33 (37%) in r²SCAN+rVV10, 0.18 (21%) in optB88-vdW and 0.27 (30%) in RPBE. These are too few for a pass.", "A lower arrangement may exist. A fragment that is no step's reactant has seldom had such a start.", "Of 161 random states and tops on covered faces, a search twice as long from another seed found one lower by over 0.1 eV for 29 (18%), by 1.12 eV at most, and only a higher one for 25. It found one for 1 of the 2 that had none.", "In 14 random cases with no spin in the narrower cells, VASP's r²SCAN+rVV10 gave the saddles' heights over their two ends within 0.008 eV of this program's on average (1.0% of their mean size), and 0.04 eV at worst."], "outcome": "The top is a saddle that was converged on DFT's forces, with a negative curvature along its mode. DFT relaxations from its two sides gave the structures before and after it. Those could stop at 0.05 eV/Å, so either may be a shelf and no true minimum. The saddle's mode hardly changes the reacting Si–H distance, so it's mainly another motion, such as a turn, a slide or an approach to the slab.", "top_above_the_reactants_eV": {"covered": {"rev-vdW-DF2": 0.11, "r²SCAN+rVV10": 0.09, "optB88-vdW": 0.16, "RPBE": 0.23, "range": "0.14 eV, 95% of their mean size (0.07 eV without RPBE)"}, "clean": {"rev-vdW-DF2": -0.02, "r²SCAN+rVV10": -0.21, "optB88-vdW": 0.15, "RPBE": 0.1}}, "top_above_the_free_molecule_eV": {"covered": {"rev-vdW-DF2": -0.51, "r²SCAN+rVV10": -0.53, "optB88-vdW": -0.6, "RPBE": 0.55, "range": "1.15 eV, 210% of their mean size (0.09 eV without RPBE)", "signs": "differ, but only by RPBE's"}, "clean": {"rev-vdW-DF2": -0.62, "r²SCAN+rVV10": -0.84, "optB88-vdW": -0.52, "RPBE": 0.38}}, "top_above_the_products_eV": {"covered": {"rev-vdW-DF2": 1.34, "r²SCAN+rVV10": 1.52, "optB88-vdW": 1.36, "RPBE": 1.35, "range": "0.18 eV, 13% of their mean size (0.18 eV without RPBE)"}, "clean": {"rev-vdW-DF2": 1.2, "r²SCAN+rVV10": 1.26, "optB88-vdW": 1.29, "RPBE": 1.23}}, "reaction_energy_eV": {"covered": {"rev-vdW-DF2": -1.23, "r²SCAN+rVV10": -1.43, "optB88-vdW": -1.21, "RPBE": -1.12, "range": "0.31 eV, 25% of their mean size (0.22 eV without RPBE)", "signs": "agree"}, "clean": {"rev-vdW-DF2": -1.22, "r²SCAN+rVV10": -1.47, "optB88-vdW": -1.14, "RPBE": -1.12}}, "rise_of_the_top_from_the_clean_face_eV": {"rev-vdW-DF2": 0.11, "r²SCAN+rVV10": 0.31, "optB88-vdW": -0.08, "RPBE": 0.17, "range": "0.39 eV, 233% of their mean size (0.39 eV without RPBE)", "signs": "differ"}, "rates": {"about": "By transition-state theory, at kT/h over the highest in free energy of the top and the two sides, with no tunnelling, diffusion or count of equivalent paths. Where two fragments meet, a constant is per site, and is to be multiplied by both coverages. The adsorbate's atoms vibrate harmonically on a rigid slab, with imaginary modes and those under 50 cm⁻¹ raised to that, which understates the entropy of what is loosely bound. They leave out the layer's own vibrations and the entropy of its arrangements.", "°C": [200, 300, 400], "forward": {"rev-vdW-DF2_zero_point_change_to_the_top_eV": -0.02, "rev-vdW-DF2_prefactor_over_the_top_at_300_°C_per_s": "1.2e+12", "log10_rate_constant_per_s": {"rev-vdW-DF2": [11.1, 11.3, 11.4], "r²SCAN+rVV10": [11.4, 11.5, 11.6], "optB88-vdW": [10.6, 10.9, 11.1], "RPBE": [9.9, 10.3, 10.6], "range": [1.5, 1.2, 1.0], "range_without_RPBE": [0.8, 0.6, 0.5]}}, "backward": {"rev-vdW-DF2_zero_point_change_to_the_top_eV": -0.02, "rev-vdW-DF2_prefactor_over_the_top_at_300_°C_per_s": "1.1e+13", "log10_rate_constant_per_s": {"rev-vdW-DF2": [-1.0, 1.5, 3.2], "r²SCAN+rVV10": [-2.9, -0.1, 1.9], "optB88-vdW": [-1.3, 1.3, 3.0], "RPBE": [-1.1, 1.4, 3.2], "range": [1.9, 1.6, 1.3], "range_without_RPBE": [1.9, 1.6, 1.3]}}, "from_the_gas": {"about": "Of an ideal gas that is trapped at every collision, and then either leaves or takes this step, on 15 sites a nm². It assumes a free way to where the path begins, which may be a ready hole in the layer, so the real chance may be orders of magnitude lower.", "collisions_per_site_and_s_at_10_Pa": [8400.0, 7600.0, 7000.0], "log10_chance_per_collision_if_the_way_in_is_free": {"rev-vdW-DF2": [-0.1, -0.3, -0.7], "r²SCAN+rVV10": [0.0, -0.3, -0.6], "optB88-vdW": [0.0, -0.1, -0.3], "RPBE": [-10.5, -9.3, -8.5], "range": [10.5, 9.2, 8.2], "range_without_RPBE": [0.1, 0.2, 0.4]}}}, "in_rev-vdW-DF2": {"apart": {"Si3H8*": "it lies clear of the slab", "H*": "H to 1 Si", "SiH3SiH2SiH2*": "Si to 1 Si"}, "along_the_path": {"before": {"eV_against_the_top_on_the_structures_mesh": -0.11, "parting_Si1–H3_Å": 1.5, "bonded": "no bond to the slab"}, "top": {"eV_against_the_top_on_the_structures_mesh": 0.0, "parting_Si1–H3_Å": 1.52, "bonded": "no bond to the slab"}, "after": {"eV_against_the_top_on_the_structures_mesh": -0.32, "parting_Si1–H3_Å": 2.77, "bonded": "Si to 1 Ni and 1 Si; H to 1 Ni and 1 Si"}}, "at_the_top": {"bonds_to_the_slab_Å": "none, and the nearest contact is 2.06 Å", "own_bonds_Å": {"Si1–H2": 1.5, "Si1–H3": 1.52, "Si1–H4": 1.49, "Si1–Si5": 2.35, "Si5–H6": 1.5, "Si5–H7": 1.52, "Si5–Si8": 2.34, "Si8–H9": 1.49, "Si8–H10": 1.5, "Si8–H11": 1.49}, "bader_charge_e": -0.05, "bader_charges_e": {"Si1": 1.87, "Si5": 1.22, "Si8": 1.97}, "work_function_eV": {"the_layer_alone": 4.2, "with_it": 4.07}, "wavenumbers_cm-1": "25 40 49 58 66 100 103 142 212 333 377 410 438 447 537 545 609 671 818 837 855 878 898 903 909 1884 1972 2106 2113 2134 2148 2151 2159", "to_the_nearest_spectators_Å": ["H11–H(l) 2.24", "Si1–H(l) 2.90"], "structure_Å": "Si1 0.00 0.00 3.07; H2 0.90 0.13 4.27; H3 0.85 0.09 1.81; H4 -0.64 -1.35 3.09; Si5 -1.55 1.76 3.01; H6 -1.11 2.84 3.95; H7 -1.48 2.37 1.62; Si8 -3.72 1.08 3.58; H9 -4.15 -0.11 2.78; H10 -3.72 0.71 5.03; H11 -4.70 2.19 3.38; H(l) -6.62 2.53 2.28; H(l) 2.26 -1.63 2.28"}}, "notes": ["The two faces' tops are bound in unlike ways, so their difference includes a change of path.", "Where a top lies below the reactants or the products, the barrier is only the rise to the higher of those.", "In RPBE the reactant lies above the free molecule at this structure, so barriers and rates from that state mean little there."], "doubts": ["The barrier to getting through the layer from the gas has no estimate here, and may be what limits this step.", "Some of these results are doubtful; see the notes after them."], "notes_on_the_results": {"doubts": ["In rev-vdW-DF2 3 of 5 starts of Si3H8* on the clean face didn't stay as they were. The lowest of those became SiH3SiH2SiH2* + H*, 0.87 eV below the given state, which may be short-lived.", "On a rigid slab the saddle has no imaginary mode, so its lowest one is left out of the rates."]}, "run_times": ["a search for a fragment's layers with the learned potential PET-MAD (154 atoms): 4,420 s on 16 vCPUs (AMD EPYC).", "anneals by molecular dynamics, and relaxations with a learned potential, and not DFT (106 atoms): 54 s on one shared H100.", "relaxations with a learned potential, and not DFT (106 atoms): 1 s on one shared H100.", "rev-vdW-DF2 relaxation of a slab in our DFT code, 3 runs (106 atoms): 80 to 127 s each on 16 vCPUs (AMD EPYC, Intel Xeon).", "rev-vdW-DF2 single point on a slab in our DFT code, with a search for lower electronic states, 3 runs (106 to 117 atoms): 76 to 421 s each on 16 vCPUs (AMD EPYC, Intel Xeon).", "a search for a fragment's poses with the learned potential PET-MAD (101 atoms): 1,032 s on 16 vCPUs (AMD EPYC).", "a search for a step's saddles with the learned potential PET-MAD, 2 runs (101 to 117 atoms): 1,397 to 1,723 s each on 16 vCPUs (AMD EPYC, Intel Xeon).", "a search for a fragment's poses among spectators with the learned potential PET-MAD (117 atoms): 905 s on 16 vCPUs (AMD EPYC).", "rev-vdW-DF2 search for a saddle and its ends in our DFT code, with the learned potential PET-MAD choosing the steps (117 atoms): 1,518 s on 16 vCPUs (Intel Xeon).", "r²SCAN+rVV10 single point on a slab in our DFT code, with a search for lower electronic states, 2 runs (106 to 117 atoms): 193 to 413 s each on 16 vCPUs (AMD EPYC, Intel Xeon).", "optB88-vdW single point on a slab in our DFT code, with a search for lower electronic states, 2 runs (106 to 117 atoms): 52 to 222 s each on 16 vCPUs (AMD EPYC, Intel Xeon).", "RPBE single point on a slab in our DFT code, with a search for lower electronic states, 2 runs (106 to 117 atoms): 69 to 72 s each on 16 vCPUs (AMD EPYC, Intel Xeon).", "rev-vdW-DF2 force constants of an adsorbate by finite differences in our DFT code, 2 runs (117 atoms): 790 to 1,021 s each on 16 vCPUs (Intel Xeon)."]}